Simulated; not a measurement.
{"formula": "HfSe2", "space_group": "P-3m1", "property": "electric field gradients and quadrupole couplings", "method": {"name": "r²SCAN+rVV10", "program": "dft", "known_error": "In our tests on 74 crystals, 83 quadrupole couplings of various elements lay typically 10% from the measured ones, and within 25% four times in five, though small ones can be far off."}, "notes": ["The gradients are for atoms at rest. Vzz is the tensor's principal value of largest size. A coupling is the size of eQVzz/h, for the isotope's tabulated quadrupole moment Q (Stone, IAEA, INDC(NDS)-0833, 2021).", "Spin–orbit coupling is left out, which can move the gradients at and beside Hf. In our tests it moved some heavy elements' by next to nothing, and Bi's in Bi₂Se₃ by over half.", "The remaining notes are on the crystal's structure and ground state.", "With spin–orbit coupling a gap in r²SCAN+rVV10 is usually too narrow, so it needn't be nearer the real one than the gap without."], "caution": "The crystal's structure or ground state is in some doubt; see the notes after the results.", "values": {"sites": {"Hf": {"Vzz_1e21_V_per_m2": -5.24, "asymmetry": 0.0, "Vzz_axis": "along c", "isotope": "177Hf", "quadrupole_coupling_size_MHz": 427, "highest_NQR_line_MHz": 91.5}, "Se": {"Vzz_1e21_V_per_m2": -0.38, "asymmetry": 0.0}}}, "structure": {"cell": {"a": 3.752, "c": 6.207}, "sites": [["Hf", "1a", 0, 0, 0], ["Se", "2d", "1/3", "2/3", 0.2511]], "relaxed_in": "r²SCAN+rVV10", "starting_structure": "a calculated one from the Materials Project"}, "ground_state": {"method": "r²SCAN+rVV10", "program": "dft", "energy_above_hull_meV_per_atom": 0, "magnetic_order": "none"}, "notes_on_the_results": {"notes": ["The remaining notes are on the crystal's structure and ground state.", "At its size, the gap in r²SCAN+rVV10 is typically 20 to 40% too narrow, by our tests, and can be under half the real one."]}, "run_times": {"this_property": ["r²SCAN+rVV10 single point with electric field gradients (3 atoms, 600 k-points): 6 s on 4 vCPUs (AMD EPYC)."]}}